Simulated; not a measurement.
{"formula": "BaNi2SbAs", "space_group": "I4mm", "property": "relaxed structure and formation energy", "method": {"name": "r²SCAN", "program": "dft", "known_error": "On compounds other than oxides and halides in our tests, it missed measured formation enthalpies by 0.06 eV per atom and volumes by 1.6% on average. Its competing phases and elements may have used any of our builds. Put on one zero, their energies agreed within 0.13 meV per atom in nine of ten, but about one magnetic run in fifty ended in another state."}, "notes": ["A learned potential took the relaxation's first steps, and DFT finished it. No distortion of lower symmetry was looked for, except any that an order of spins or orbitals brings, so the crystal may be unstable against one.", "The values with spin–orbit coupling rest on a further run, with no atom moved. All the others leave it out.", "The hull is built from a list of measured and predicted phases of these elements, in the same method. Most of those were relaxed by a learned potential and then loosely by DFT, which in a few left the potential's cell as it was.", "In our tests the cohesive energies of 22 transition metals missed by 0.4 eV per atom on average, and a compound carries its elements' errors in proportion.", "The states at the Fermi level are averaged over about 0.1 eV.", "Our list of phases has no other structure of this formula, so none was compared."], "structure": {"cell": {"a": 4.244, "c": 12.165}, "sites": [["Ba", "2a", 0, 0, 0], ["Ni", "4b", 0, 0.5, 0.2313], ["Sb", "2a", 0, 0, 0.3401], ["As", "2a", 0, 0, 0.6495]], "relaxed_in": "r²SCAN", "before_relaxation": {"source": "a calculated one from the Open Quantum Materials Database", "space_group": "I4mm", "cell": {"a": 4.315, "c": 11.737}, "sites": [["Ba", "2a", 0, 0, 0], ["Ni", "4b", 0, 0.5, 0.2344], ["Sb", "2a", 0, 0, 0.3475], ["As", "2a", 0, 0, 0.6488]]}}, "values": {"formation_energy_eV_per_atom": -0.645, "energy_above_hull_meV_per_atom": 61, "cohesive_energy_eV_per_atom": 4.0, "band_gap_eV": 0.0, "states_at_fermi_level_per_eV_per_atom": 0.68, "unenhanced_sommerfeld_coefficient_mJ_per_K2_per_mol_of_atoms": 1.61, "density_g_per_cm3": 6.84, "volume_Å3_per_atom": 21.91, "magnetic_order": "none", "formation_energy_with_spin_orbit_eV_per_atom": -0.645, "band_gap_with_spin_orbit_eV": 0.0, "states_at_fermi_level_with_spin_orbit_per_eV_per_atom": 0.69, "dimensions_of_bonding": 3, "is_polar": true, "nearest_neighbours_Å": {"Ni–As": 2.34, "Ni–Sb": 2.5, "Ba–As": 3.51}, "neighbours": {"Ba": "4 As at 3.51 Å, 4 Ni at 3.52 Å and 4 Sb at 3.58 Å [1 more Sb at 4.14 Å]", "Ni": "2 As at 2.34 Å, 2 Sb at 2.50 Å and 4 Ni at 3.00 Å", "Sb": "4 Ni at 2.50 Å and 4 Ba at 3.58 Å [1 more Ba at 4.14 Å]", "As": "4 Ni at 2.34 Å and 4 Ba at 3.51 Å [AsNi₄Ba₄ square antiprism]"}, "lowest_mixture_of_other_formulas": [{"formula": "BaNi9As5", "space_group": "P6_3/mmc", "share_of_atoms": 0.6, "formation_energy_eV_per_atom": -0.484, "structure_is_from": "the Materials Project"}, {"formula": "BaSb", "space_group": "P-62m", "share_of_atoms": 0.32, "formation_energy_eV_per_atom": -1.234, "structure_is_from": "OQMD"}, {"formula": "NiSb", "space_group": "P6_3/mmc", "share_of_atoms": 0.08, "formation_energy_eV_per_atom": -0.255, "structure_is_from": "the Materials Project"}], "energy_above_that_mixture_meV_per_atom": 61}, "notes_on_the_results": {"notes": ["Through its 4 As, Ba shares edges with 4 Ba, and corners with 4 Ba (Ba–As–Ba 118°). That count leaves out Ni and Sb.", "The formation energy is relative to bcc Ba, ferromagnetic fcc Ni, rhombohedral Sb and black As (not its usual form).", "No lower state came from starting with parallel or opposed spins."]}, "run_times": {"relaxation_and_ground_state": ["The learned potential PET-OMat, first guess at the structure, which DFT may not use (5 atoms): 9 s on 4 vCPUs (AMD EPYC).", "r²SCAN single point, 11 runs: from 8 s (5 atoms, 288 k-points, light settings) to 22 s (10 atoms, 144 k-points, spin-polarised, light settings) on 4 vCPUs (AMD EPYC), summing to 2.9 min.", "r²SCAN relaxation (5 atoms, 400 k-points, 6 steps): 22 s on 4 vCPUs (AMD EPYC).", "r²SCAN single point with band energies (5 atoms, 400 k-points, bands at 184 k-points): 24 s on 4 vCPUs (AMD EPYC).", "r²SCAN single point with density of states (5 atoms, 243 k-points, 1,944-point k-mesh for the density of states): 20 s on 4 vCPUs (AMD EPYC).", "r²SCAN+SOC single point with density of states (5 atoms, 243 k-points, 1,944-point k-mesh for the density of states): 26 s on 16 vCPUs (AMD EPYC).", "Together these used 23 vCPU-minutes."]}}